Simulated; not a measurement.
{"formula": "Mg5Rh6Te", "space_group": "Cmmm", "property": "optical response and colour of a metal", "method": {"name": "r²SCAN", "program": "dft", "known_error": "In our tests on 21 metals, its reflectance near 633 nm missed the measured one by 4 percentage points in the median, but by 19 to 28 in copper, TiN and AuAl₂, and in an earlier test by 38 in VN."}, "notes": ["The spectrum is that of independent particles, without local fields or spin–orbit coupling. The free electrons' damping isn't calculated, but taken as 0.1 eV. The transitions between bands are smeared by 0.1 eV, and their lifetimes, which would smooth peaks and dips, are left out.", "A reflectance is a flat surface's at normal incidence, and the colour is that of its mirror reflection in daylight. They and ε are means over polarisations. The film is free-standing and has that mean ε, and the sunlight is AM1.5G. The sphere is far smaller than the wavelength, and a value for a range is a mean over photon energy.", "The lowest plasmon is taken as the first energy at which ε₁ rises through zero with an ε₂ under 2, or under 5 if that zero is sharp. The strongest peak of energy loss can lie far higher. Over 8 eV ε₁ often grazes zero, so the plasmon can be many eV wide, and another zero could have counted. Its energy hasn't been tested against measurement."], "values": {"unscreened_plasma_energy_of_free_electrons_eV": 4.31, "least_unscreened_plasma_energy_over_polarisations_eV": 4.16, "polarisation_of_plasmon_and_onset": "none, as they are those of the mean ε", "lowest_plasmon_eV": 16.93, "interband_onset_eV": null, "reflectance_percent": {"450 nm": 53, "550 nm": 55, "633 nm": 56, "650 nm": 56}, "permittivity_at_633_nm": {"ε1": -2.4, "ε2": 20}, "interband_ε2": {"0.5 eV": 38, "0.75 eV": 31, "1 eV": 34, "1.25 eV": 24, "1.5 eV": 23, "2 eV": 19, "3 eV": 10, "5 eV": 7.4}, "plasmonic_quality_−ε1/ε2_at_633_nm": 0.12, "colour_CIELAB": {"L*": 79, "a*": 1, "b*": 2, "C*": 2}, "sunlight_absorbed_by_an_opaque_piece_percent": 42, "daylight_through_a_10_nm_film_percent": 26, "width_of_hyperbolic_range_eV": 0.0, "absorption_of_a_small_sphere_in_water_um2_per_um3": {"400 to 700 nm": 19, "700 to 1350 nm": 5.6}, "mean_interband_ε2_from_800_to_2500_nm": 29}, "structure": {"cell": {"a": 4.405, "b": 13.179, "c": 6.204}, "sites": [["Mg", "2a", 0, 0, 0], ["Mg", "4i", 0, 0.3327, 0], ["Mg", "4j", 0, 0.3262, 0.5], ["Rh", "4l", 0, 0.5, 0.2574], ["Rh", "8n", 0, 0.1627, 0.2525], ["Te", "2d", 0, 0, 0.5]], "relaxed_in": "r²SCAN", "starting_structure": "a guess, made by putting other elements into another crystal's structure, and relaxing or resizing it with learned potentials"}, "ground_state": {"method": "r²SCAN", "program": "dft", "energy_above_hull_meV_per_atom": 0, "magnetic_order": "none"}, "notes_on_the_results": {"notes": ["The free electrons' plasma energy is 4.31 eV (4.3 along a, 4.2 along b and 4.4 along c). The mean ε₁ first rises through zero at 1.44 eV, but with an ε₂ of 23 that is too damped to count as a plasmon. The lowest zero that is sharp, or has little loss, is the plasmon at 16.93 eV.", "Up to 8 eV, the mean ε₂ of the transitions between bands has a local peak of 7.6 at 4.9 eV. It is already over 1 at 0.3 eV, the lowest energy that is looked at, so no onset is given. A clear window, in which it stays under 1 just above the plasmon, is looked for only where the plasmon lies under 5 eV.", "Between 0.5 and 5 eV, a small sphere of it in water absorbs with its most prominent peak at 3.83 eV, where its cross-section for each volume is 52 μm² per μm³ and ε is −0.52 + 6.1i for the polarisation that absorbs most. The sphere's plasmon needs ε₁ near −3.5 and a small ε₂.", "From 1.22 eV to 1.79 eV, ε₁ is negative for one polarisation and positive for another, and that is the widest of several such stretches. But to count as hyperbolic it has to be larger in size than ε₂ in both, and no such range is 0.05 eV wide. Within that stretch it comes nearest at 1.34 eV, where ε is −4.1 + 26i along a, −6.4 + 26i along b and 4.7 + 18i along c."]}, "run_times": {"this_property": ["r²SCAN single point with independent-particle optics (12 atoms, 320 k-points, 80-point k-mesh for the optics, 170 bands, k·p interpolation between the k-points): 1.9 min on 4 vCPUs (AMD EPYC)."]}}